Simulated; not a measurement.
{"formula": "NbCoRuZn", "space_group": "F-43m", "property": "orbital make-up of the electronic states", "method": {"name": "r²SCAN, with Löwdin's projections of the states", "program": "our DFT code", "known_error": "In our tests on 61 crystals, our DFT code and VASP agreed within 0.05 eV on a centre and 1 point on a share nine times in ten, but another choice of orbitals often changes a share by 10 to 60% of itself, and typically moves a centre by 0.1 eV, or by 0.3 for an early metal's d and 0.7 for a metal's p."}, "notes": ["Our DFT code projects the states on free atoms' orbitals, made orthogonal by Löwdin's method, and our own script averages over energy, so counts and shares are approximate.", "A shell's centre is the mean energy of the middle 80% of its filled states, over all its element's atoms, and its marks are the means around their 10% and 90% points. Its count includes its share of the bonds, so a formally empty shell has one too.", "In our tests against measurement (in arXiv:1505.05245 and arXiv:2007.11150), r²SCAN put the d states of Zn and Cd 1.6 to 3.2 eV too high.", "Energies are from the Fermi level, and states are counted down to −12 eV, or −17 for Nb 4d and Zn 3d. A shell may have gaps between its marks, so its centre is a mean and needn't be a level. Weight in a distant band can pull a mark far out, and the centre too.", "Densities of states are of both spins, and are converged to about 5%, except beside narrow peaks and in dips. Those at the Fermi level are averaged over about 0.1 eV, so beside a steep edge they take in its tail.", "The rest of the states lies in shells that aren't named, such as most elements' outer s, or in no orbital, as between the atoms. Most metals' empty p shells aren't projected on, so their neighbours' counts and shares take in part of that weight.", "The remaining notes are on the crystal's structure and ground state.", "r²SCAN puts the magnetic metals Cr, Fe and Co too low in energy beside many of their compounds, so one that has been made can seem unstable, most of all where that element is among its competing phases.", "r²SCAN can give a metal moments that are too large, or that the real one lacks, and can choose the wrong order."], "values": {"filled_shells": {"Nb 4d": {"electrons_per_atom": 4.3, "centre_eV": -2.95, "lower_mark_eV": -5.5, "upper_mark_eV": -1.0}, "Co 3d": {"electrons_per_atom": 7.9, "centre_eV": -1.92, "lower_mark_eV": -3.5, "upper_mark_eV": -0.7}, "Ru 4d": {"electrons_per_atom": 7.5, "centre_eV": -2.55, "lower_mark_eV": -4.9, "upper_mark_eV": -0.9}, "Zn 3d": {"electrons_per_atom": 9.9, "centre_eV": -7.07, "lower_mark_eV": -7.2, "upper_mark_eV": -6.5}}, "states_at_the_fermi_level_per_eV_per_atom": 0.2, "mean_states_per_eV_per_atom_in_ranges_from_the_fermi_level": {"−1.5 to 0 eV": 1.06, "−0.3 to 0 eV": 0.18, "0 to 0.3 eV": 0.32, "0 to 1.5 eV": 0.63}, "shares_at_the_fermi_level_percent": {"Co 3d": 30, "Nb 4d": 24, "Ru 4d": 22, "Zn 3d": 1, "the rest": 23}, "states_at_the_fermi_level_per_eV_per_atom_of_its_element": {"Nb 4d": 0.2, "Co 3d": 0.24, "Ru 4d": 0.18, "Zn 3d": 0.007}}, "structure": {"cell": {"a": 6.033}, "sites": [["Nb", "4a", 0, 0, 0], ["Co", "4c", 0.25, 0.25, 0.25], ["Ru", "4d", 0.75, 0.75, 0.75], ["Zn", "4b", 0.5, 0.5, 0.5]], "relaxed_in": "r²SCAN", "starting_structure": "a calculated one from the Open Quantum Materials Database"}, "ground_state": {"method": "r²SCAN", "program": "our DFT code", "energy_above_hull_meV_per_atom": 25, "magnetic_order": "antiferromagnetic"}, "notes_on_the_results": {"notes": ["Within 1.5 eV of the Fermi level the density of states, per eV and atom and averaged over about 0.1 eV, is highest (1.84) at −1.45 eV. Within 1.5 eV of the Fermi level it is lowest (0.17) at −0.10 eV."]}, "run_times": {"this_property": ["Our DFT code, r²SCAN single point with density of states (8 atoms, 384 k-points, 2,475-point k-mesh for the density of states, spin-polarised): 87 s on 16 vCPUs (AMD EPYC)."]}}